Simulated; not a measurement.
{"formula": "Tl4UTe5", "space_group": "I4/m", "property": "Bader charges", "method": {"name": "r²SCAN+rVV10, with Bader's analysis of the density", "program": "our DFT code", "known_error": "In our tests on over 100 crystals, our DFT code's and VASP's mean charges of an element differed by 0.01 e in the median, and by about 0.3 e at most, in perchlorates, where our DFT code's match a calculation with all the electrons."}, "notes": ["Sites are numbered by element in the order of the structure's list, and are given only where an element's atoms differ by 0.05 e or more.", "A Bader charge is not an oxidation state: in a salt it's usually smaller, and in an alloy it also counts how the atoms share the space.", "Our own script averages the atoms' charges, and gives any maximum of the density on a bond between two like atoms of a non-metal or metalloid to those atoms.", "Electrons between the atoms, as in an electride, count as an atom's unless the density has a maximum there.", "The values leave out spin–orbit coupling.", "The remaining notes are on the crystal's structure and ground state.", "A partly filled 5f shell has several states in r²SCAN, and a calculation can end in one that is up to 0.1 eV per atom above the lowest, with another gap and another ranking of the magnetic orders. In our tests, r²SCAN's volumes for metals with moments on uranium ran from 4% too small to 7% too large.", "DFT can miss strong correlation in the 5f bands of uranium, so the real states at the Fermi level may be quite different.", "r²SCAN+rVV10 can give a metal moments that are too large, or that the real one lacks, and can choose the wrong order."], "caution": "The crystal's structure or ground state is in some doubt; see the notes after the results.", "structure": {"cell": {"a": 10.518, "c": 6.223}, "sites": [["Tl", "8h", 0.1947, 0.4022, 0], ["U", "2a", 0, 0, 0], ["Te", "2b", 0, 0, 0.5], ["Te", "8h", 0.0951, 0.7253, 0]], "relaxed_in": "r²SCAN+rVV10", "starting_structure": "a calculated one from the Alexandria database"}, "values": {"mean_charges_e": {"Tl": 0.44, "U": 1.75, "Te": -0.7}, "charges_of_unlike_sites_e": {"Te1": -0.89, "Te2": -0.65}, "mean_basin_volumes_Å3": {"Tl": 29.7, "U": 23.5, "Te": 40.4}}, "ground_state": {"method": "r²SCAN+rVV10", "program": "our DFT code", "energy_above_hull_meV_per_atom": 65, "magnetic_order": "ferromagnetic", "kind_of_order_is_decided_in_this_method": false}, "notes_on_the_results": {"notes": ["The remaining notes are on the crystal's structure and ground state.", "The ground state's moments on uranium are the spins alone, without the orbital moments that spin–orbit coupling brings. The real moments on uranium, and their order, may be quite different, and in many such metals they vanish.", "The magnetic order is undecided, since the lowest states are too close to rank with confidence."]}, "run_times": {"this_property": ["Our DFT code, r²SCAN+rVV10 single point with Bader charges (10 atoms, 256 k-points, spin-polarised): 80 s on 16 vCPUs (Intel Xeon)."]}}